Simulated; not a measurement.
{"formula": "FeAgZn2", "space_group": "R-3m", "property": "optical response and colour of a metal", "method": {"name": "r²SCAN", "program": "dft", "known_error": "In our tests on 21 metals, its reflectance near 633 nm missed the measured one by 4 percentage points in the median, but by 19 to 28 in copper, TiN and AuAl₂, and in an earlier test by 38 in VN."}, "notes": ["The spectrum is that of independent particles, without local fields or spin–orbit coupling. The free electrons' damping isn't calculated, but taken as 0.1 eV. The transitions between bands are smeared by 0.1 eV, and their lifetimes, which would smooth peaks and dips, are left out.", "A reflectance is a flat surface's at normal incidence, and the colour is that of its mirror reflection in daylight. They and ε are means over polarisations. The film is free-standing and has that mean ε, and the sunlight is AM1.5G. The sphere is far smaller than the wavelength, and a value for a range is a mean over photon energy. The dip is the lowest clear local minimum from 390 to 750 nm, and its place is only rough.", "r²SCAN puts the filled d bands of Ag too high, so any transitions from them begin too low, in a true metal by some tenths of an eV. These are the figures of the magnetic order that is given, and can change much with that order. The plasma energy and colour can be far off if the moments are false.", "The lowest plasmon is taken as the first energy at which ε₁ rises through zero with an ε₂ under 2, or under 5 if that zero is sharp. The strongest peak of energy loss can lie far higher. Over 8 eV ε₁ often grazes zero, so the plasmon can be many eV wide, and another zero could have counted. Its energy hasn't been tested against measurement.", "The remaining notes are on the crystal's structure and ground state.", "r²SCAN puts the magnetic metals Cr, Fe and Co too low in energy beside many of their compounds, so one that has been made can seem unstable, most of all where that element is among its competing phases.", "r²SCAN can give a metal moments that are too large, or that the real one lacks, and can choose the wrong order."], "structure": {"cell": {"a": 2.744, "c": 26.344}, "sites": [["Fe", "3a", 0, 0, 0], ["Ag", "3b", 0, 0, 0.5], ["Zn", "6c", 0, 0, 0.2548]], "relaxed_in": "r²SCAN", "starting_structure": "a calculated one from the Alexandria database"}, "values": {"unscreened_plasma_energy_of_free_electrons_eV": 4.69, "least_unscreened_plasma_energy_over_polarisations_eV": 2.98, "polarisation_of_plasmon_and_onset": "across c", "lowest_plasmon_eV": 11.0, "interband_onset_eV": null, "reflectance_percent": {"450 nm": 51, "550 nm": 64, "633 nm": 66, "650 nm": 66}, "permittivity_at_633_nm": {"ε1": -10, "ε2": 18}, "dip_in_reflectance": {"wavelength_nm": 460, "reflectance_percent": 51}, "interband_ε2": {"0.5 eV": 78, "0.75 eV": 76, "1 eV": 81, "1.25 eV": 47, "1.5 eV": 25, "2 eV": 18, "3 eV": 14, "5 eV": 5.0}, "plasmonic_quality_−ε1/ε2_at_633_nm": 0.57, "colour_CIELAB": {"L*": 84, "a*": -2, "b*": 10, "C*": 10}, "sunlight_absorbed_by_an_opaque_piece_percent": 30, "daylight_through_a_10_nm_film_percent": 26, "width_of_hyperbolic_range_eV": 0.0, "absorption_of_a_small_sphere_in_water_um2_per_um3": {"400 to 700 nm": 17, "700 to 1350 nm": 3.2}, "mean_interband_ε2_from_800_to_2500_nm": 61}, "ground_state": {"method": "r²SCAN", "program": "dft", "energy_above_hull_meV_per_atom": 88, "magnetic_order": "antiferromagnetic"}, "notes_on_the_results": {"notes": ["The free electrons' plasma energy is 4.69 eV (5.3 across c and 3.0 along c). The plasmon is given for light polarised across c, where the crystal conducts best. With the transitions between bands, the lowest plasmon lies at 11.00 eV, where that polarisation's ε₁ rises through zero and ε₂, with the free electrons' part, is 1.5.", "For light polarised across c, the ε₂ of the transitions between bands is already over 1 at 0.3 eV, the lowest energy that is looked at, so no onset is given. A clear window, in which it stays under 1 just above the plasmon, is looked for only where the plasmon lies under 5 eV.", "At 633 nm, by axis, ε is −7.0 + 19i across c and −17 + 15i along c. Depending on the polarisation, it reflects 61% across c and 74% along c, a contrast of 13 points.", "The absorption of a small sphere of it in water has no strong, clear peak between 0.5 and 5 eV, but rises to 105 μm² per μm³ by 5 eV. The sphere's plasmon needs ε₁ near −3.5 and a small ε₂.", "From 0.3 eV, the lowest energy that is looked at, to 1.01 eV, ε₁ is negative for one polarisation and positive for another. But to count as hyperbolic it has to be larger in size than ε₂ in both, and no such range is 0.05 eV wide. Within that stretch it comes nearest at 0.40 eV, where ε is −167 + 128i across c and 51 + 131i along c."]}, "run_times": {"this_property": ["r²SCAN single point with independent-particle optics (8 atoms, 1,728 k-points, 107 bands, k·p interpolation between the k-points, spin-polarised): 92 s on 16 vCPUs (Intel Xeon)."]}}